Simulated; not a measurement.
{"formula": "Ba2InTeO6", "space_group": "Fm-3m", "property": "magnetic ground state among collinear orders", "method": {"name": "r²SCAN", "program": "dft", "known_error": "On oxides and halides that come out as metals without a U in our tests, it told rightly whether a magnet has a net moment or is an antiferromagnet in 25 of 44, and gave moments to 32 of 38 that have no magnetic order. Its competing phases and elements may have used any of our builds. Put on one zero, their energies agreed within 0.13 meV per atom in nine of ten, but about one magnetic run in fifty ended in another state."}, "notes": ["The values leave out spin–orbit coupling."], "caution": "Some of these results are doubtful; see the notes after them.", "values": {"magnetic_order": "none", "kind_of_order_is_decided_in_this_method": true, "net_moment_μB_per_formula_unit": 0.0}, "structure": {"cell": {"a": 8.408}, "sites": [["Ba", "8c", 0.25, 0.25, 0.25], ["In", "4a", 0, 0, 0], ["Te", "4b", 0.5, 0.5, 0.5], ["O", "24e", 0.2587, 0, 0]], "relaxed_in": "r²SCAN", "starting_structure": "a calculated one from the Open Quantum Materials Database"}, "ground_state": {"method": "r²SCAN", "program": "dft", "energy_above_hull_meV_per_atom": 61}, "notes_on_the_results": {"notes": ["No moments survive from a start with parallel spins.", "By the formula's charges, its Te has a partly filled s shell, so in the real crystal those ions may split into two valences and open a gap. In our tests BaBiO₃, SrBiO₃ and BiO₂ were metals with one Bi site, but had gaps in lower forms with two."]}}